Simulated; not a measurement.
{"title": "Ge₂H₆(g) → GeH₃* + GeH₃*, at the two atoms of one dimer (bare Si and bare Si) on otherwise Cl-covered Si(001)-2×1", "sort": "dissociative adsorption", "process": "epitaxy on Si from the vapour, or its doping, pretreatment or contamination", "equation": "Ge₂H₆(g) → GeH₃* + GeH₃*", "surface": "Cl-covered Si(001)-2×1: rows of dimers, eight to a cell. Each dangling bond bears Cl, except at the reacting site. The site is the two atoms of one dimer (Si and Si), which are bare. What it costs to uncover a site isn't counted. In the equation, * marks a group on the surface.", "molecules": ["digermane"], "series": [{"series": "dissociative adsorption, as the cover of the other sites changes (reaction: Ge₂H₆(g) → GeH₃* + GeH₃*; crystal: Si; face: (001)-2×1; at the two atoms of one dimer (bare Si and bare Si))", "what_changes": "the cover of the other sites", "here": "Cl"}, {"series": "dissociative adsorption, as the reaction changes (crystal: Si; face: (001)-2×1; cover of the other sites: Cl; at the two atoms of one dimer (bare Si and bare Si))", "what_changes": "the reaction", "here": "Ge₂H₆(g) → GeH₃* + GeH₃*"}, {"series": "dissociative adsorption, as the crystal changes (reaction: Ge₂H₆(g) → GeH₃* + GeH₃*; face: (001)-2×1; cover of the other sites: Cl; site: the two atoms of one dimer)", "what_changes": "the crystal", "here": "Si, at the two atoms of one dimer (bare Si and bare Si)"}], "method": {"slab": "The slab has 7 atomic layers, and was built at the bulk's r²SCAN+rVV10 lattice constants. Its lowest two layers are held, as is the underside's ending of H. The top's reconstruction and cover were chosen, and weren't tested against others. For this record DFT relaxed all but the 64 held atoms of the slab's 158 (Si₁₁₂H₃₂Cl₁₄), in a periodic cell of 15.37 by 15.37 Å at 90° (2.36 nm²) that is 27.5 Å high.", "dft": "Plane-wave PAW DFT in our DFT code, with a cutoff of 510 eV (around which the plane waves fade out), the single k-point (0.25, 0.25), Gaussian smearing of 0.02 eV and a dipole correction. Each gas is one molecule in a box, at the same cutoff. Structures were converged on r²SCAN+rVV10's own forces, to 0.03 eV/Å unless a doubt says otherwise, by our optimiser, in which a learned potential only chooses the next point. Each energy is then a single point with a search for lower electronic states, magnetic ones included. The values in HSE06-D3(BJ), rev-vdW-DF2 and RPBE are such single points on r²SCAN+rVV10's structures, and not those methods' own minima or saddles. RPBE has no dispersion term, so can put a state that dispersion binds, as it does a large adsorbed molecule, far too high.", "search": "Paths were searched with the potential PET-MAD (PET-MAD-S 1.6, learned from r²SCAN without spin), with D3(BJ) added. From 2 choices of reacting atoms it relaxed 140 poses with the bonds half made, tried to climb from 26 of them to saddles, and drove the bonds from 10 other starts, and found 8 paths, repeats included. 3 of the lowest paths were then tried in DFT. The record gives one that runs downhill from the gas if there is one, and otherwise the lowest, preferring those without side reactions. Each saddle has a negative curvature in DFT, and was followed down on both sides. A lower path, or another reaction altogether, may exist. Any barrier between the gas and the path's start wasn't searched for in DFT.", "clusters": "A value “on a cluster” is the slab's in HSE06-D3(BJ), plus the named method's less HSE06-D3(BJ)'s on H18Ge2Si9, which is cut from each structure around the reacting atoms, with H on its 12 cut bonds. A gas is its own cluster. Those runs are our DFT code's, all-electron and scalar-relativistic, with the functionals in x2c-TZVPPall with added diffuse functions, and with no counterpoise correction. Whatever the cluster leaves out, such as most of a molecule's binding by dispersion, stays the hybrid's. As a test of the cut, the change from r²SCAN+rVV10 to HSE06-D3(BJ) in the barrier differs by 0.03 eV between cluster and slab, or 4% of that value.", "zero_point_terms": "They are harmonic, from the vibrations of 14 atoms at and around the reacting bonds, with all the others held. Each is for r²SCAN+rVV10's own states, and needn't suit a method whose value is between others.", "warnings": "The optimiser's points go through the program's interface for dynamics, which can warn of a trajectory's energy whenever the search jumps to an unrelated structure. A real change of electronic state at a given structure shows against its single point, and is then listed as a doubt."}, "known_errors": ["This sort of step missed our check against measurements. Against 3 measured activation energies of hydrides' and HCl's sticking on Si(001) and Ge(001), with zero-point terms added and the lowest of our mechanisms for each, r²SCAN+rVV10 was off by 0.33 eV on average (98% of their mean size), and too low in each. On the same structures the error was 0.26 eV (77%) in HSE06-D3(BJ), 0.21 eV (62%) in rev-vdW-DF2, 0.19 eV (57%) in RPBE. An apparent activation energy of sticking is only a rough measure of the saddle's energy from the gas.", "In 94 random steps of this kind, a second search with two to four times the tries found a path more than 0.1 eV lower, or one with no barrier, in 6, where barriers averaged 1.0 eV. Six slower ones hadn't ended, and neither search can find a mechanism that wasn't among its routes.", "On our structures, mostly of non-metals, VASP's single points repeated 133 of r²SCAN+rVV10's barriers to 0.008 eV on average (1% of their mean size), and 159 reaction energies to 0.012 eV (1%). A finer k-mesh moved such values by under 0.01 eV on average (under 1%), and by 0.17 eV at most.", "Energies are electronic ones, extrapolated to no smearing, with no zero-point, thermal or entropy terms and no spin–orbit coupling. They hold for this slab and coverage, and the slab's size wasn't varied for this case."], "doubts": ["Some of these results are doubtful; see the notes after them."], "reacting_bonds": {"site_and_mechanism": "GeH₃ goes to a surface Si atom and GeH₃ to the other", "bonds_to_form": ["Ge159–Si12", "Ge160–Si11"], "bonds_to_break": ["Ge159–Ge160"]}, "outcome": "One saddle was found on the path.", "values": [{"quantity": "barrier", "definition": "The energy of the saddle less that of the path's start.", "eV": {"r²SCAN+rVV10": 0.87, "HSE06-D3(BJ)": 0.84, "rev-vdW-DF2": 0.87, "RPBE": 1.2, "ωB97M-V on a cluster": 1.02}, "agreement": "The slab's 3 methods with dispersion span 0.03 eV, or 3% of r²SCAN+rVV10's value.", "zero_point_term_to_add_eV": {"r²SCAN+rVV10": -0.02}}, {"quantity": "saddle's energy from the gas", "definition": "The energy of the saddle less that of the reactants apart. It's negative where the saddle lies below the gas's level.", "eV": {"r²SCAN+rVV10": 0.09, "HSE06-D3(BJ)": -0.13, "rev-vdW-DF2": 0.08, "RPBE": 1.13, "ωB97M-V on a cluster": 0.15}, "agreement": "The slab's 3 methods with dispersion disagree on the sign, and span 0.22 eV. RPBE, without dispersion, has the same sign as r²SCAN+rVV10.", "zero_point_term_to_add_eV": {"r²SCAN+rVV10": -0.01}}, {"quantity": "reverse barrier", "definition": "The energy of the saddle less that of the path's end.", "eV": {"r²SCAN+rVV10": 2.76, "HSE06-D3(BJ)": 2.76, "rev-vdW-DF2": 2.53, "RPBE": 2.62, "ωB97M-V on a cluster": 2.95}, "agreement": "The slab's 3 methods with dispersion span 0.23 eV, or 8% of r²SCAN+rVV10's value.", "zero_point_term_to_add_eV": {"r²SCAN+rVV10": -0.07}}, {"quantity": "adsorption energy", "definition": "The energy of the path's start less that of the reactants apart. It's negative where the gas binds, before it reacts. Only places near the reacting sites were searched.", "eV": {"r²SCAN+rVV10": -0.78, "HSE06-D3(BJ)": -0.97, "rev-vdW-DF2": -0.78, "RPBE": -0.07, "ωB97M-V on a cluster": -0.86}, "agreement": "The slab's 3 methods with dispersion agree on the sign, and span 0.19 eV, or 24% of r²SCAN+rVV10's value. RPBE, without dispersion, has the same sign as r²SCAN+rVV10.", "zero_point_term_to_add_eV": {"r²SCAN+rVV10": 0.01}}, {"quantity": "reaction energy", "definition": "The energy of the path's end less that of the reactants apart. It's negative where the step releases energy. The product is the minimum in which this path ends, and may not be the lowest.", "eV": {"r²SCAN+rVV10": -2.67, "HSE06-D3(BJ)": -2.89, "rev-vdW-DF2": -2.44, "RPBE": -1.49, "ωB97M-V on a cluster": -2.8}, "agreement": "The slab's 3 methods with dispersion agree on the sign, and span 0.45 eV, or 17% of r²SCAN+rVV10's value. RPBE, without dispersion, has the same sign as r²SCAN+rVV10.", "zero_point_term_to_add_eV": {"r²SCAN+rVV10": 0.07}}], "rate_constants": {"about": "log₁₀ of rates in s⁻¹ over one saddle at one site, by harmonic transition-state theory. Each takes its method's energies, and r²SCAN+rVV10's quantum vibrations of the atoms that the zero-point terms cover, with those under 50 cm⁻¹ raised to that. The spread is that of the methods with dispersion. It isn't the whole error, since tunnelling, other paths, anharmonic motion and the other atoms' entropy are left out. None is given where a barrier is too low for the theory, or from a molecule that the method binds by under 3kT. They haven't been checked against measurements, and aren't rates of growth or etching.", "tables": [{"of": "From the gas over the saddle. It's for a free site and an ideal gas at 1 Torr, and holds while adsorbed molecules mostly desorb again. None is given where they would mostly fill the site.", "rates": [{"celsius": 400, "log10_per_second": {"r²SCAN+rVV10": 0.5, "HSE06-D3(BJ)": 2.1, "rev-vdW-DF2": 0.5, "RPBE": -7.3, "ωB97M-V on a cluster": 0.0}, "spread_in_decades": 2.1}, {"celsius": 600, "log10_per_second": {"r²SCAN+rVV10": 0.9, "HSE06-D3(BJ)": 2.1, "rev-vdW-DF2": 0.9, "RPBE": -5.2, "ωB97M-V on a cluster": 0.5}, "spread_in_decades": 1.6}, {"celsius": 800, "log10_per_second": {"r²SCAN+rVV10": 1.1, "HSE06-D3(BJ)": 2.1, "rev-vdW-DF2": 1.1, "RPBE": -3.8, "ωB97M-V on a cluster": 0.8}, "spread_in_decades": 1.3}, {"celsius": 1000, "log10_per_second": {"r²SCAN+rVV10": 1.3, "HSE06-D3(BJ)": 2.2, "rev-vdW-DF2": 1.3, "RPBE": -2.8, "ωB97M-V on a cluster": 1.1}, "spread_in_decades": 1.1}]}, {"of": "From the path's start over the saddle. The molecule can desorb instead, so this doesn't rank gases by how readily they react.", "rates": [{"celsius": 400, "log10_per_second": {"r²SCAN+rVV10": 6.3, "HSE06-D3(BJ)": 6.5, "rev-vdW-DF2": 6.3, "RPBE": null, "ωB97M-V on a cluster": 5.2}, "spread_in_decades": 1.3}, {"celsius": 600, "log10_per_second": {"r²SCAN+rVV10": 7.8, "HSE06-D3(BJ)": 8.0, "rev-vdW-DF2": 7.8, "RPBE": null, "ωB97M-V on a cluster": 6.9}, "spread_in_decades": 1.1}, {"celsius": 800, "log10_per_second": {"r²SCAN+rVV10": 8.7, "HSE06-D3(BJ)": 8.9, "rev-vdW-DF2": 8.7, "RPBE": null, "ωB97M-V on a cluster": 8.0}, "spread_in_decades": 0.9}, {"celsius": 1000, "log10_per_second": {"r²SCAN+rVV10": 9.4, "HSE06-D3(BJ)": 9.5, "rev-vdW-DF2": 9.4, "RPBE": null, "ωB97M-V on a cluster": 8.8}, "spread_in_decades": 0.7}]}, {"of": "Backwards from the path's end over the saddle.", "rates": [{"celsius": 400, "log10_per_second": {"r²SCAN+rVV10": -7.0, "HSE06-D3(BJ)": -7.0, "rev-vdW-DF2": -5.2, "RPBE": -6.0, "ωB97M-V on a cluster": -8.4}, "spread_in_decades": 3.2}, {"celsius": 600, "log10_per_second": {"r²SCAN+rVV10": -2.3, "HSE06-D3(BJ)": -2.3, "rev-vdW-DF2": -0.9, "RPBE": -1.5, "ωB97M-V on a cluster": -3.4}, "spread_in_decades": 2.5}, {"celsius": 800, "log10_per_second": {"r²SCAN+rVV10": 0.6, "HSE06-D3(BJ)": 0.6, "rev-vdW-DF2": 1.7, "RPBE": 1.3, "ωB97M-V on a cluster": -0.3}, "spread_in_decades": 2.0}, {"celsius": 1000, "log10_per_second": {"r²SCAN+rVV10": 2.7, "HSE06-D3(BJ)": 2.7, "rev-vdW-DF2": 3.6, "RPBE": 3.2, "ωB97M-V on a cluster": 1.9}, "spread_in_decades": 1.7}]}]}, "notes": ["Where two minima follow each other on the path, the saddle between them wasn't located. They can differ in conformation or in bonding.", "HSE06-D3(BJ)'s values, and those on a cluster that build on them, are less sure, since the program warned of the surface before the step (dispersion reference change)."], "states": {"about": "All of these are r²SCAN+rVV10's, unless a key names another method. An atom's number is its place in the cell, and a bonded neighbour is any atom within about 1.3 times the sum of the covalent radii, which at a saddle can be a mere contact. Energies count from the surface before the step, with any arriving gas far away. An imaginary wavenumber is from DFT's curvature along a direction that the optimiser's model gave, so its size is a lower limit. Stiff vibrations are the harmonic ones above 1300 cm⁻¹, of the atoms around the reacting bonds alone. Bader's charges are left out where their basins were doubtful, and on a slab with covalent bonds between like atoms, where their signs can mislead. Löwdin's are on another scale, and are too positive by the electrons that their orbitals miss, as their mean shows. A slab's gap and edges are those of the whole thin slab at its k-points, surface states and underside included, so they aren't the material's own. Those points omit Γ, so they can overstate even the slab's gap, and serve only to compare states. Where a molecule has no bound empty level, its LUMO is a state of its box. The dipole is the whole cell's, and is positive where its positive end is on top.", "in_order": [{"state": "the surface before the step", "is": "a minimum", "bonded_neighbours_Å": {"Si11": "Si12 2.30, Si27 2.38, Si23 2.38", "Si12": "Si11 2.30, Si28 2.33, Si24 2.33"}, "loewdin_charges_e": {"Si11": -0.08, "Si12": 0.24, "mean of all atoms": 0.04}, "gap_eV": {"r²SCAN+rVV10": 1.18, "HSE06-D3(BJ)": 1.57}, "band_edges_from_the_vacuum_eV": {"r²SCAN+rVV10": {"highest_filled": -6.08, "lowest_empty": -4.9}, "HSE06-D3(BJ)": {"highest_filled": -6.34, "lowest_empty": -4.77}}, "dipole_e_Å": -1.12}, {"state": "the arriving gas", "is": "a molecule of Ge₂H₆", "lengths_Å": {"Ge159–Ge160": 2.4}, "stiff_vibrations_per_cm": [2136, 2141, 2145, 2146, 2155, 2156], "bonded_neighbours_Å": {"Ge159": "H166 1.52, H165 1.52, H164 1.52, Ge160 2.40", "Ge160": "H162 1.52, H163 1.52, H161 1.52, Ge159 2.40"}, "loewdin_charges_e": {"Ge159": 0.28, "Ge160": 0.28, "mean of all atoms": 0.04}, "homo_lumo_gap_eV": {"r²SCAN+rVV10": 6.99, "HSE06-D3(BJ)": 7.16}}, {"state": "the path's start", "is": "a minimum", "energy_eV": -0.78, "lengths_Å": {"Ge159–Si12": 3.29, "Ge160–Si11": 3.86, "Ge159–Ge160": 2.4}, "stiff_vibrations_per_cm": [1800, 2132, 2160, 2179, 2185, 2198], "bonded_neighbours_Å": {"Si11": "Si12 2.39, Si23 2.39, Si27 2.39", "Si12": "H166 1.71, Si28 2.35, Si24 2.35, Si11 2.39", "Ge159": "H164 1.52, H165 1.52, H166 1.64, Ge160 2.40", "Ge160": "H161 1.52, H162 1.52, H163 1.53, Ge159 2.40"}, "loewdin_charges_e": {"Si11": -0.18, "Si12": 0.25, "Ge159": 0.42, "Ge160": 0.3, "mean of all atoms": 0.04}, "gap_eV": {"r²SCAN+rVV10": 1.37, "HSE06-D3(BJ)": 1.8}, "dipole_e_Å": -0.57, "other_bonds_since_the_reactants": "Si12–H166 formed"}, {"state": "the saddle", "is": "a saddle", "energy_eV": 0.09, "lengths_Å": {"Ge159–Si12": 2.57, "Ge160–Si11": 3.39, "Ge159–Ge160": 2.61}, "angles_deg": {"Ge160–Ge159–Si12": 79, "Ge159–Ge160–Si11": 92}, "imaginary_wavenumber_per_cm": 346, "stiff_vibrations_per_cm": [1866, 2109, 2147, 2171, 2181, 2210], "bonded_neighbours_Å": {"Si11": "Si23 2.37, Si27 2.37, Si12 2.40", "Si12": "Si28 2.36, Si24 2.36, Si11 2.40, Ge159 2.57", "Ge159": "H164 1.52, H166 1.52, H165 1.58, Si12 2.57, Ge160 2.61", "Ge160": "H161 1.51, H162 1.51, H163 1.53, Ge159 2.61"}, "loewdin_charges_e": {"Si11": -0.17, "Si12": 0.1, "Ge159": 0.2, "Ge160": 0.5, "mean of all atoms": 0.04}, "gap_eV": {"r²SCAN+rVV10": 1.21, "HSE06-D3(BJ)": 1.61}, "dipole_e_Å": -0.55}, {"state": "intermediate 1", "is": "a minimum", "energy_eV": -0.63, "lengths_Å": {"Ge159–Si12": 2.39, "Ge160–Si11": 3.69, "Ge159–Ge160": 3.14}, "other_bonds_since_the_reactants": "Ge160–H165 formed"}, {"state": "the path's end", "is": "a minimum", "energy_eV": -2.67, "lengths_Å": {"Ge159–Si12": 2.39, "Ge160–Si11": 2.39, "Ge159–Ge160": 4.07}, "stiff_vibrations_per_cm": [2134, 2139, 2163, 2166, 2177, 2178], "bonded_neighbours_Å": {"Si11": "Si23 2.36, Si27 2.37, Si12 2.42, Ge160 2.39", "Si12": "Si28 2.36, Si24 2.37, Si11 2.42, Ge159 2.39", "Ge159": "H164 1.52, H166 1.52, H165 1.52, Si12 2.39", "Ge160": "H161 1.52, H163 1.52, H162 1.52, Si11 2.39"}, "loewdin_charges_e": {"Si11": 0.04, "Si12": 0.04, "Ge159": 0.26, "Ge160": 0.26, "mean of all atoms": 0.04}, "gap_eV": {"r²SCAN+rVV10": 1.84, "HSE06-D3(BJ)": 2.31}, "dipole_e_Å": -0.94}]}, "structures": {"about": "Positions in Å of the reacting groups and the atoms that hold them, with the vacuum along +z. The slab is periodic in its plane, so two bonded atoms may be printed a cell apart. The minima and saddles are r²SCAN+rVV10's.", "the path's start": "Si11 8.22 7.69 15.30; Si12 10.55 7.69 14.77; Si23 7.81 5.87 13.81; Si24 11.42 5.75 13.75; Si27 7.81 9.51 13.81; Si28 11.42 9.62 13.75; Ge159 11.71 7.71 17.85; Ge160 9.56 7.77 18.93; H161 8.83 9.03 18.51; H162 8.80 6.50 18.59; H163 9.91 7.81 20.41; H164 12.58 8.95 17.94; H165 12.54 6.44 18.00; H166 11.44 7.67 16.23", "the saddle": "Si11 8.23 7.69 15.22; Si12 10.59 7.69 14.86; Si23 7.81 5.84 13.79; Si24 11.40 5.77 13.75; Si27 7.81 9.53 13.79; Si28 11.39 9.61 13.75; Ge159 12.28 7.69 16.79; Ge160 10.02 7.71 18.10; H161 9.44 9.01 17.58; H162 9.44 6.40 17.60; H163 10.28 7.72 19.60; H164 13.05 8.97 16.51; H165 12.29 7.72 18.37; H166 13.03 6.40 16.55", "the path's end": "Si11 8.40 7.67 15.06; Si12 10.82 7.70 15.06; Si23 7.80 5.78 13.77; Si24 11.43 5.79 13.80; Si27 7.79 9.58 13.80; Si28 11.42 9.59 13.77; Ge159 11.61 7.95 17.30; Ge160 7.57 7.42 17.29; H161 6.34 6.53 17.24; H162 8.66 6.72 18.09; H163 7.24 8.76 17.92; H164 12.87 8.81 17.28; H165 10.52 8.69 18.08; H166 11.89 6.61 17.95"}, "notes_on_the_results": {"doubts": ["Another proposed path, which might be lower, came to nothing in DFT. It reacted in another way first."]}, "run_times": ["relaxations with the learned potential PET-MAD and D3(BJ) (158 atoms): 107 s on 8 vCPUs (AMD EPYC).", "search for the step's paths with the learned potential PET-MAD and D3(BJ) (166 atoms): 6,558 s on 16 vCPUs (AMD EPYC).", "r²SCAN+rVV10 relaxation in our DFT code, with the learned potential PET-MAD choosing the steps, 4 runs (158 to 166 atoms): 74 to 251 s each on 16 vCPUs (AMD EPYC).", "r²SCAN+rVV10 single point in our DFT code, with a search for lower electronic states, 8 runs (158 to 166 atoms): 124 to 232 s each on 16 vCPUs (AMD EPYC).", "r²SCAN+rVV10 relaxation of a molecule in our DFT code, with the learned potential PET-MAD choosing the steps (8 atoms): 21 s on 8 vCPUs (AMD EPYC).", "r²SCAN+rVV10 single point of a molecule in our DFT code, with a search for lower electronic states (8 atoms): 20 s on 8 vCPUs (AMD EPYC).", "r²SCAN+rVV10 search for saddles and their ends in our DFT code, with the learned potential PET-MAD choosing the steps (166 atoms): 6,631 s on 16 vCPUs (AMD EPYC).", "rev-vdW-DF2 single point of a molecule in our DFT code, with a search for lower electronic states (8 atoms): 14 s on 8 vCPUs (AMD EPYC).", "RPBE single point of a molecule in our DFT code, with a search for lower electronic states (8 atoms): 6 s on 8 vCPUs (AMD EPYC).", "HSE06-D3(BJ) single point of a molecule in our DFT code, with a search for lower electronic states (8 atoms): 18 s on 8 vCPUs (AMD EPYC).", "rev-vdW-DF2 single point in our DFT code, with a search for lower electronic states (158 atoms): 73 s on 16 vCPUs (AMD EPYC).", "RPBE single point in our DFT code, with a search for lower electronic states (158 atoms): 59 s on 16 vCPUs (AMD EPYC).", "HSE06-D3(BJ) single point in our DFT code, with a search for lower electronic states (158 atoms): 27 s on one H200.", "rev-vdW-DF2 single points on 3 structures in our DFT code, with a search for lower electronic states (166 atoms): 308 s on 16 vCPUs (AMD EPYC).", "RPBE single points on 3 structures in our DFT code, with a search for lower electronic states (166 atoms): 395 s on 16 vCPUs (AMD EPYC).", "HSE06-D3(BJ) single points on 3 structures in our DFT code, with a search for lower electronic states (166 atoms): 64 s on one H200.", "r²SCAN+rVV10 force constants by finite differences in our DFT code, 4 runs (158 to 166 atoms): 429 to 1,450 s each on 16 vCPUs (AMD EPYC).", "r²SCAN+rVV10 force constants by finite differences in our DFT code (8 atoms): 106 s on 8 vCPUs (AMD EPYC).", "single points of a molecule or a capped cluster in HSE06-D3(BJ), ωB97M-V, r²SCAN+rVV10, in a triple-zeta basis, in our DFT code, 5 runs (8 to 29 atoms): 7 to 58 s each on 8 vCPUs (AMD EPYC)."]}